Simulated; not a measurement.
{"formula": "Ag2Al2SeS3", "space_group": "C2", "property": "point defect", "of": {"defect": "Se vacancy"}, "method": {"name": "DD-RSH-CAM supercell at one k-point, with the atoms held where r²SCAN left them after a search in PBEsol, and corrected for its size", "program": "VASP 6.6.1, with our DFT code for the band gap and the permittivities, and pydefect 0.10.1 for the correction", "known_error": "Seven anion vacancies' levels were 0.2 eV from measured ones on average."}, "notes": ["Charges from +2 to −4 were calculated, in a supercell of 48 atoms whose images lie 10.5 Å apart. There, at one mean-value k-point, away from Γ, VASP relaxed 20 defect structures with PBEsol, and then, with r²SCAN, the best at each charge that the defect held. A relaxation stops, often at its first step in the second functional, once it is predicted to gain under 4 meV more in the first or 8 meV in the second, and that gain is counted. One that runs out of steps may have up to 50 meV left. The size correction (after Kumagai and Oba) uses a static permittivity of 7.7 to 8.0 by axis.", "Only the nearest neighbours are listed, so longer bonds may be left out.", "The remaining notes are on the crystal's structure and ground state.", "r²SCAN puts Cu's and Ag's filled d levels too high, so such a compound's gap is typically 0.6 to 1.1 eV too narrow, and can close."], "caution": "Some of these results are doubtful; see the notes after them.", "values": {"host_band_gap_eV": 3.57, "stable_charges": [2, 0, -1, -2], "transition_levels": [{"charges": "+2/0", "above_valence_band_eV": 1.6, "below_conduction_band_eV": 1.97}, {"charges": "0/-1", "above_valence_band_eV": 2.74, "below_conduction_band_eV": 0.83}, {"charges": "-1/-2", "above_valence_band_eV": 3.37, "below_conduction_band_eV": 0.2}]}, "structure": {"cell": {"a": 11.923, "b": 5.751, "c": 5.847, "beta": 118.53}, "sites": [["Ag", "4c", 0.1339, 0, 0.871], ["Al", "4c", 0.127, 0.5177, 0.3822], ["Se", "2a", 0, 0.2957, 0], ["S", "2b", 0, 0.7198, 0.5], ["S", "4c", 0.2508, 0.267, 0.7026]], "relaxed_in": "r²SCAN", "starting_structure": "a calculated one from the Open Quantum Materials Database"}, "ground_state": {"method": "r²SCAN", "program": "our DFT code", "energy_above_hull_meV_per_atom": 3, "magnetic_order": "none"}, "notes_on_the_results": {"notes": ["VASP then ran DD-RSH-CAM on five of the defect's structures and on the perfect cell, with the atoms held. Those are the states that were stable in r²SCAN or might become so, and the hybrid hasn't tested any other charge. The valence-band top is the perfect cell's highest level, moved by r²SCAN's step from its k-point to the true top, and the gap of 3.6 eV is DD-RSH-CAM's by our DFT code. DD-RSH-CAM's share of exact exchange falls from 100% at short range to 18% at long range, which is the inverse of the crystal's electronic permittivity, and is half way between at 0.4 Å.", "As the Fermi level rises through the gap, the defect's charge goes from +2 to 0, then −1, then −2. (+2/0) lies 1.60 eV above the valence-band top and 1.97 eV below the conduction-band bottom. It takes more than one electron at once (negative U), and there the charge +1 lies 0.97 eV higher. (0/−1) lies 2.74 eV above the valence-band top and 0.83 eV below the conduction-band bottom. (−1/−2) lies 3.37 eV above the valence-band top and 0.20 eV below the conduction-band bottom.", "Counting from the valence-band top, the study from r²SCAN's energies, in HSE06's gap of 2.9 eV, has (+2/0) at 0.99 eV; (0/−1) at 2.32 eV. That puts (+2/0) 1.92 eV and (0/−1) 0.59 eV below HSE06's conduction-band bottom.", "At a charge of +2, its 2 nearest Al (at first 2.38 Å away) move about 0.85 Å outwards, and its 2 nearest Ag (at first 2.68 Å away) move about 0.55 Å outwards. At a charge of 0, one Ag atom nearby moves 1.5 Å towards the site, and then has 2 S at 2.64 to 3.10 Å, 2 Ag at 2.67 to 3.14 Å and 2 Al at 2.80 to 2.84 Å, while one other Ag atom moves 1.5 Å towards the site. At a charge of −1, with one unpaired electron and 59% of the atoms' spin on two Al and two Ag, one Ag atom nearby moves 1.6 Å towards the site, and then has 2 Al at 2.60 to 2.91 Å, 2 Ag at 2.70 to 3.06 Å and 2 S at 2.75 to 3.05 Å, while one other Ag atom moves 1.5 Å towards the site. At a charge of −2, one Ag atom nearby moves 1.6 Å towards the site, and then has 2 Al at 2.49 to 3.00 Å, 2 Ag at 2.75 to 2.97 Å and 2 S at 2.83 to 3.03 Å, while one other Ag atom moves 1.5 Å towards the site.", "That near the conduction-band bottom, and at so high a charge, (−1/−2) may not lie in the gap at all, given the error of the correction for the cell's size."]}, "run_times": {"this_property": ["Our DFT code, r²SCAN DFPT permittivity and Born charges with their ground state (8 atoms, 96 k-points, further k-points of its own for the field's response): 19 s on 16 vCPUs (AMD EPYC).", "Our DFT code, RPA@r²SCAN dielectric matrix at one q-point with its ground state (8 atoms, 4 k-points, 735 empty bands, 150 eV screening cutoff): 15 s on 16 vCPUs (AMD EPYC).", "Our DFT code, DD-RSH-CAM single point (8 atoms, 60 k-points): 66 s on 16 vCPUs (AMD EPYC).", "Our DFT code, DD-RSH-CAM's screened stand-in single point with band energies (8 atoms, 60 k-points, bands at 3 k-points): 76 s on 16 vCPUs (AMD EPYC).", "Our DFT code, r²SCAN single point (8 atoms, 60 k-points): 9 s on 4 vCPUs (AMD EPYC).", "Our DFT code, HSE06 single point with band energies (8 atoms, 60 k-points, bands at 3 k-points): 57 s on 16 vCPUs (AMD EPYC).", "Our DFT code, r²SCAN single point with band energies (8 atoms, 5×5×5 k-mesh, bands at 4 k-points): 13 s on 4 vCPUs (AMD EPYC).", "Our DFT code, r²SCAN DFPT Γ-point phonons, permittivity and Born charges with their ground state (8 atoms, 96 k-points, further k-points of its own for the field's response): 37 s on 16 vCPUs (AMD EPYC).", "pydefect, finite-size charge corrections, 27 runs: 2 to 4 s each on 4 vCPUs, summing to 65 s.", "Its runs, timed or not, include those on the perfect crystal, and the semilocal search for the defect's structures."]}}